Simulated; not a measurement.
{"formula": "SrBe2N2", "space_group": "I4/mcm", "property": "shifts of the vibrations at Γ with pressure", "method": {"name": "harmonic modes at Γ, from force constants by perturbation theory in r²SCAN, in cells with 2% less and more volume, with the shape and atoms relaxed", "program": "The DFT code, with our own scripts for the modes and their slopes", "known_error": "In our tests on 14 insulators without moments, half of 62 measured slopes, all under 10 cm⁻¹ per GPa, were met within 0.4, and nine in ten within 1.1."}, "notes": ["A Grüneisen parameter is −d ln ν/d ln V, and a slope is that times the frequency over the bulk modulus, both at zero pressure and 0 K.", "In our tests, two codes' Grüneisen parameters differed by up to 0.15 for lines above 170 cm⁻¹, and mostly by up to 0.4 for those from 90 to 150, and none under 90 was compared. For a line near 90 cm⁻¹ that pressure softens fast, they were −5.9 and −4.4.", "Polar modes are taken at their transverse frequencies.", "The remaining notes are on the crystal's structure and ground state.", "The gap in r²SCAN is typically 20 to 30% too narrow, by our tests."], "structure": {"cell": {"a": 5.598, "c": 7.564}, "sites": [["Sr", "4a", 0, 0, 0.25], ["Be", "8h", 0.127, 0.627, 0], ["N", "8h", 0.3321, 0.8321, 0]], "relaxed_in": "r²SCAN", "starting_structure": "a measured one from the Crystallography Open Database"}, "values": {"highest_mode_slope_cm-1_per_GPa": 9.2, "highest_mode_gruneisen_parameter": 0.86, "least_gruneisen_parameter_of_modes_from_50_cm-1": -0.1, "modes": [{"frequency_cm-1": 125, "symmetry": "Eg", "allowed_in": "Raman", "gruneisen_parameter": 0.6, "slope_cm-1_per_GPa": 0.8, "kinetic_energy_and_motion": "Sr 96%"}, {"frequency_cm-1": 136, "symmetry": "A2g", "allowed_in": "neither Raman nor infrared", "gruneisen_parameter": 3.2, "slope_cm-1_per_GPa": 4.5, "kinetic_energy_and_motion": "Sr 98%"}, {"frequency_cm-1": 184, "symmetry": "A2u", "allowed_in": "infrared", "gruneisen_parameter": 3.48, "slope_cm-1_per_GPa": 6.5, "kinetic_energy_and_motion": "N 54%, Sr 33%"}, {"frequency_cm-1": 211, "symmetry": "Eu", "allowed_in": "infrared", "gruneisen_parameter": 2.2, "slope_cm-1_per_GPa": 4.8, "kinetic_energy_and_motion": "N 44%, Sr 34%, Be 22%"}, {"frequency_cm-1": 214, "symmetry": "Eg", "allowed_in": "Raman", "gruneisen_parameter": 1.69, "slope_cm-1_per_GPa": 3.7, "kinetic_energy_and_motion": "N 90%"}, {"frequency_cm-1": 222, "symmetry": "B1u", "allowed_in": "neither Raman nor infrared", "gruneisen_parameter": 1.51, "slope_cm-1_per_GPa": 3.4, "kinetic_energy_and_motion": "N 92%"}, {"frequency_cm-1": 290, "symmetry": "B1g", "allowed_in": "Raman", "gruneisen_parameter": 1.18, "slope_cm-1_per_GPa": 3.5, "kinetic_energy_and_motion": "N 84%, Be 16%"}, {"frequency_cm-1": 564, "symmetry": "Eg", "allowed_in": "Raman", "gruneisen_parameter": -0.1, "slope_cm-1_per_GPa": -0.6, "kinetic_energy_and_motion": "Be 88%"}, {"frequency_cm-1": 602, "symmetry": "A2g", "allowed_in": "neither Raman nor infrared", "gruneisen_parameter": 0.42, "slope_cm-1_per_GPa": 2.6, "kinetic_energy_and_motion": "N 93%"}, {"frequency_cm-1": 620, "symmetry": "Eu", "allowed_in": "infrared", "gruneisen_parameter": 0.57, "slope_cm-1_per_GPa": 3.6, "kinetic_energy_and_motion": "N 77%, Be 23%"}, {"frequency_cm-1": 636, "symmetry": "B1u", "allowed_in": "neither Raman nor infrared", "gruneisen_parameter": 0.01, "slope_cm-1_per_GPa": 0.1, "kinetic_energy_and_motion": "Be 92%"}, {"frequency_cm-1": 644, "symmetry": "A2u", "allowed_in": "infrared", "gruneisen_parameter": -0.09, "slope_cm-1_per_GPa": -0.6, "kinetic_energy_and_motion": "Be 74%, N 25%"}, {"frequency_cm-1": 659, "symmetry": "A1g", "allowed_in": "Raman", "gruneisen_parameter": 0.45, "slope_cm-1_per_GPa": 3.0, "kinetic_energy_and_motion": "N 65%, Be 35%"}, {"frequency_cm-1": 695, "symmetry": "B1g", "allowed_in": "Raman", "gruneisen_parameter": 1.04, "slope_cm-1_per_GPa": 7.4, "kinetic_energy_and_motion": "Be 84%, N 16%; stretches Be–N"}, {"frequency_cm-1": 697, "symmetry": "A2g", "allowed_in": "neither Raman nor infrared", "gruneisen_parameter": 1.1, "slope_cm-1_per_GPa": 7.9, "kinetic_energy_and_motion": "Be 92%; stretches Be–N"}, {"frequency_cm-1": 826, "symmetry": "Eu", "allowed_in": "infrared", "gruneisen_parameter": 0.77, "slope_cm-1_per_GPa": 6.5, "kinetic_energy_and_motion": "Be 90%; stretches Be–N"}, {"frequency_cm-1": 836, "symmetry": "B2g", "allowed_in": "Raman", "gruneisen_parameter": 0.75, "slope_cm-1_per_GPa": 6.5, "kinetic_energy_and_motion": "N 68%, Be 32%; stretches Be–N"}, {"frequency_cm-1": 918, "symmetry": "Eu", "allowed_in": "infrared", "gruneisen_parameter": 0.86, "slope_cm-1_per_GPa": 8.1, "kinetic_energy_and_motion": "Be 51%, N 49%; stretches Be–N"}, {"frequency_cm-1": 1033, "symmetry": "B2g", "allowed_in": "Raman", "gruneisen_parameter": 0.63, "slope_cm-1_per_GPa": 6.7, "kinetic_energy_and_motion": "Be 68%, N 32%; stretches Be–N"}, {"frequency_cm-1": 1045, "symmetry": "A1g", "allowed_in": "Raman", "gruneisen_parameter": 0.86, "slope_cm-1_per_GPa": 9.2, "kinetic_energy_and_motion": "Be 65%, N 35%; stretches Be–N"}], "bulk_modulus_GPa": 98, "percent_change_of_axes_for_1_percent_of_volume": {"a": 0.18, "c": 0.64}}, "ground_state": {"method": "r²SCAN", "program": "dft", "energy_above_hull_meV_per_atom": 0, "magnetic_order": "none"}, "notes_on_the_results": {"notes": ["A separate calculation of its harmonic spectrum, by frozen waves, found no imaginary mode at its own wavevectors."]}, "run_times": {"this_property": ["r²SCAN relaxation in a fixed cell, 5 runs (10 atoms, 7×7×7 k-mesh): from 8 s (1 step) to 11 s (3 steps) on 4 vCPUs (AMD EPYC), summing to 51 s.", "r²SCAN DFPT Γ-point phonons with their ground state, 3 runs (10 atoms, 5×5×5 k-mesh): 4 to 14 s each on 16 vCPUs, summing to 31 s.", "Together these used 12 vCPU-minutes."]}}